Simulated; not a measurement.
{"series": "Zr in the voids of amorphous conductors", "what_changes": "the host", "about": "These values are gathered from the members' own records, and the series may have further members that aren't given here. A pair of members is compared in the methods that have both. The methods disagree on it if two put it in opposite orders, each by more than any stated margin, and it's otherwise too close to tell if one is within that margin. Signs are counted likewise. A percentage is null where the mean size is within the margin. Agreement between methods doesn't show that they're right.", "quantities": [{"quantity": "the mean solution energy of an extra atom that was put into a void, against its element, in eV", "methods_and_checks": [{"for": ["amorphous Al₆₀Ti₄₀", "amorphous Co₅₀Ta₅₀", "amorphous Co₅₀Ti₅₀", "amorphous Co₅₀Zr₅₀", "amorphous Co₅₅W₄₅", "amorphous Cu₅₀Ta₅₀", "amorphous Cu₅₀Zr₅₀", "amorphous Ir₄₅Ta₅₅", "amorphous Ni₅₀Ta₅₀", "amorphous Ni₅₀Zr₅₀", "amorphous Ni₅₅W₄₅", "amorphous Ni₆₀Nb₄₀", "amorphous Ru₅₀Ta₅₀", "amorphous Ru₅₀Ti₅₀", "amorphous Ru₅₀Zr₅₀", "amorphous Ru₇₀Ta₃₀", "amorphous Ti₆₀Ni₄₀"], "about": "Plane-wave PAW DFT, on paths that a learned potential proposed, in cells of 100 to 120 atoms that learned potentials quenched. The other methods are single points on them, and PBEsol's and RPBE's are scaled to their own volumes. This missed its check. In 16 scored cases in glasses of metals alone, the main method's mean barrier was on average 48% from the measured activation energy of diffusion (Hahn et al., 1987; Dörner and Mehrer, 1991; Sharma et al., 1994; Faupel et al., 2003; Rigoni et al., 2024), and too low in all, where our mark was 20%. So these single hops' barriers and rates shouldn't be taken for those of long-range diffusion. Changes between guests in one glass were off by a mean of 0.18 eV, or 65% of their measured size, and 8 of the 8 over 0.3 eV had the right sign. Ag's mean barrier in CuZr was 32% over a doubtful measurement that we had set aside beforehand. No solution energy was checked. Sites differ, so in nitrides and carbides a case's mean solution energy has a standard error of about 0.24 eV (34% of its typical size), and its mean barrier one of 0.23 eV (18%). In other hosts those are 0.16 eV (26%) and 0.18 eV (16%)."}, {"for": ["amorphous Co₂₀Fe₆₀B₂₀", "amorphous Co₆₉W₁₄P₁₇", "amorphous Ni₈₀P₂₀", "amorphous Pd₈₀Si₂₀", "amorphous Ru₇₂B₂₈", "amorphous Ru₈₀P₂₀"], "about": "Plane-wave PAW DFT, on paths that a learned potential proposed, in cells of 100 to 120 atoms that learned potentials quenched. The other methods are single points on them, and PBEsol's and RPBE's are scaled to their own volumes. This missed its check. In 16 scored cases in Pd–Cu–Si and Fe–Ni–B glasses, the main method's mean barrier was on average 58% from the measured activation energy of diffusion (as tabulated by Faupel et al., Rev. Mod. Phys., 2003), and too low in all, where our mark was 25%. So these single hops' barriers and rates shouldn't be taken for those of long-range diffusion. Changes between guests in one glass were off by a mean of 0.84 eV, or 95% of their measured size, and 29 of the 45 over 0.3 eV had the right sign. No solution energy was checked. Sites differ, so in nitrides and carbides a case's mean solution energy has a standard error of about 0.24 eV (34% of its typical size), and its mean barrier one of 0.23 eV (18%). In other hosts those are 0.16 eV (26%) and 0.18 eV (16%)."}, {"for": ["amorphous Hf₄₁Si₁₁N₄₈", "amorphous MoN", "amorphous Mo₂C", "amorphous Mo₃₆Si₁₈N₄₆", "amorphous NbN", "amorphous Ru₃₇Ta₃₇N₂₆", "amorphous Ru₄₆W₂₈N₂₆", "amorphous TaB₂", "amorphous TaC", "amorphous TaN", "amorphous Ta₂N", "amorphous Ta₃₆Si₁₄N₅₀", "amorphous Ta₃₉Al₁₄N₄₇", "amorphous Ta₄N", "amorphous Ta₄N₅", "amorphous Ta₄₀W₃₅Si₂₅", "amorphous Ta₅₀N₃₂O₁₈", "amorphous Ta₅₀Si₂₀N₃₀", "amorphous Ta₇₅Si₂₅", "amorphous TiB₂", "amorphous TiN", "amorphous TiSi", "amorphous Ti₃₅Al₁₅N₅₀", "amorphous Ti₃₅Si₂₂N₄₃", "amorphous Ti₃₇Al₂₇C₃₆", "amorphous Ti₃₈B₂₅N₃₇", "amorphous Ti₄₂C₁₇N₄₁", "amorphous Ti₄₂Si₈N₅₀", "amorphous Ti₄₇N₃₃O₂₀", "amorphous VN", "amorphous WN", "amorphous WSi₂", "amorphous W₂C", "amorphous W₂N", "amorphous W₃₆Si₁₄N₅₀", "amorphous W₃₉Si₂₃N₃₈", "amorphous W₄N", "amorphous W₅₀Si₂₀N₃₀", "amorphous W₆₄B₂₀N₁₆", "amorphous ZrB₂", "amorphous Zr₄₁Si₁₁N₄₈"], "about": "Plane-wave PAW DFT, on paths that a learned potential proposed, in cells of 100 to 120 atoms that learned potentials quenched. The other methods are single points on them, and PBEsol's and RPBE's are scaled to their own volumes. This missed its check. It rests on three loose measurements of Cu's activation energy, with a mark of 25% on average. The last probably includes the energy of solution, and our mean top over the element is 58% under it. We found no value that we could use for amorphous Ta–N, Ta–Si–N, Ti–Si–N, W–N or a carbide. In 32 scored cases in metallic glasses the same barrier was on average 53% off, and too low in all. So these single hops' barriers and rates shouldn't be taken for those of long-range diffusion. No solution energy was checked. Sites differ, so in nitrides and carbides a case's mean solution energy has a standard error of about 0.24 eV (34% of its typical size), and its mean barrier one of 0.23 eV (18%). In other hosts those are 0.16 eV (26%) and 0.18 eV (16%)."}], "members": [{"member": "amorphous Al₆₀Ti₄₀"}, {"member": "amorphous Co₂₀Fe₆₀B₂₀"}, {"member": "amorphous Co₅₀Ta₅₀"}, {"member": "amorphous Co₅₀Ti₅₀"}, {"member": "amorphous Co₅₀Zr₅₀"}, {"member": "amorphous Co₅₅W₄₅"}, {"member": "amorphous Co₆₉W₁₄P₁₇"}, {"member": "amorphous Cu₅₀Ta₅₀", "note": "In 4 of 6 places it took a host atom's site. Its record has doubts on 1 of 6 places.", "PBEsol": 0.45, "RPBE": 0.5}, {"member": "amorphous Cu₅₀Zr₅₀", "note": "In 5 of 6 places it took a host atom's site.", "r²SCAN": 0.67, "PBEsol": 0.57, "RPBE": 0.58}, {"member": "amorphous Hf₄₁Si₁₁N₄₈", "note": "Its record has doubts on 1 of 6 places.", "r²SCAN": 0.05, "PBEsol": -0.54, "RPBE": 0.16}, {"member": "amorphous Ir₄₅Ta₅₅", "note": "In 1 of 6 places it took a host atom's site.", "PBEsol": 0.16, "RPBE": 0.35}, {"member": "amorphous MoN", "note": "In 1 of 6 places it took a host atom's site. Its record has doubts on 3 of 6 places.", "r²SCAN": -2.61, "PBEsol": -2.73, "RPBE": -2.01}, {"member": "amorphous Mo₂C", "note": "In 3 of 6 places it took a host atom's site. Its record has doubts on 2 of 6 places.", "r²SCAN": 0.09, "PBEsol": 0.05, "RPBE": 0.2}, {"member": "amorphous Mo₃₆Si₁₈N₄₆"}, {"member": "amorphous NbN", "note": "Its record has doubts on 2 of 6 places.", "PBEsol": -1.23, "RPBE": -0.67}, {"member": "amorphous Ni₅₀Ta₅₀", "note": "In 4 of 6 places it took a host atom's site.", "r²SCAN": 0.71, "PBEsol": 0.62, "RPBE": 0.62}, {"member": "amorphous Ni₅₀Zr₅₀", "note": "In 3 of 6 places it took a host atom's site.", "r²SCAN": 0.28, "PBEsol": 0.28, "RPBE": 0.33}, {"member": "amorphous Ni₅₅W₄₅", "note": "In 5 of 6 places it took a host atom's site.", "r²SCAN": -0.28, "PBEsol": -0.3, "RPBE": -0.29}, {"member": "amorphous Ni₆₀Nb₄₀", "note": "In 6 of 6 places it took a host atom's site.", "r²SCAN": 0.84, "PBEsol": 0.79}, {"member": "amorphous Ni₈₀P₂₀"}, {"member": "amorphous Pd₈₀Si₂₀", "note": "In 2 of 6 places it took a host atom's site. Its record has doubts on 1 of 6 places.", "r²SCAN": -1.41, "PBEsol": -1.51, "RPBE": -1.37}, {"member": "amorphous Ru₃₇Ta₃₇N₂₆", "note": "In 1 of 6 places it took a host atom's site.", "PBEsol": -1.08, "RPBE": -0.68}, {"member": "amorphous Ru₄₆W₂₈N₂₆", "note": "Its record has doubts on 1 of 6 places.", "r²SCAN": -2.39, "PBEsol": -2.39, "RPBE": -1.91}, {"member": "amorphous Ru₅₀Ta₅₀", "note": "In 2 of 6 places it took a host atom's site. Its record has doubts on 1 of 6 places.", "PBEsol": 0.32, "RPBE": 0.36}, {"member": "amorphous Ru₅₀Ti₅₀", "note": "5 of 6 places gave a value. In 4 of 6 places it took a host atom's site.", "r²SCAN": 0.21, "PBEsol": 0.12, "RPBE": 0.14}, {"member": "amorphous Ru₅₀Zr₅₀", "note": "In 4 of 6 places it took a host atom's site. Its record has doubts on 1 of 6 places.", "r²SCAN": 0.06, "PBEsol": -0.08, "RPBE": 0.02}, {"member": "amorphous Ru₇₀Ta₃₀", "note": "In 4 of 6 places it took a host atom's site.", "r²SCAN": -0.52, "PBEsol": -0.51, "RPBE": -0.5}, {"member": "amorphous Ru₇₂B₂₈", "note": "In 2 of 6 places it took a host atom's site. Its record has doubts on 3 of 6 places.", "r²SCAN": -0.94}, {"member": "amorphous Ru₈₀P₂₀", "note": "In 4 of 6 places it took a host atom's site. Its record has doubts on 2 of 6 places.", "r²SCAN": -1.21, "PBEsol": -1.3, "RPBE": -1.17}, {"member": "amorphous TaB₂", "note": "In 2 of 6 places it took a host atom's site. Its record has doubts on 1 of 6 places.", "r²SCAN": -0.72, "PBEsol": -0.96, "RPBE": -0.71}, {"member": "amorphous TaC", "note": "Its record has doubts on 3 of 6 places.", "PBEsol": -2.28, "RPBE": -1.7}, {"member": "amorphous TaN", "note": "In 1 of 6 places it took a host atom's site. Its record has doubts on 2 of 6 places.", "r²SCAN": -1.06, "PBEsol": -1.54, "RPBE": -0.75}, {"member": "amorphous Ta₂N", "note": "In 2 of 6 places it took a host atom's site. Its record has doubts on 3 of 6 places.", "r²SCAN": -0.66, "PBEsol": -0.85, "RPBE": -0.55}, {"member": "amorphous Ta₃₆Si₁₄N₅₀", "note": "Its record has doubts on 2 of 6 places.", "r²SCAN": -2.26, "PBEsol": -2.49}, {"member": "amorphous Ta₃₉Al₁₄N₄₇", "note": "In 2 of 6 places it took a host atom's site. Its record has doubts on 2 of 6 places.", "PBEsol": -0.85, "RPBE": -0.36}, {"member": "amorphous Ta₄N", "note": "In 1 of 6 places it took a host atom's site.", "r²SCAN": 0.06, "PBEsol": -0.04, "RPBE": 0.12}, {"member": "amorphous Ta₄N₅", "note": "Its record has doubts on 3 of 6 places.", "PBEsol": -1.85, "RPBE": -1.06}, {"member": "amorphous Ta₄₀W₃₅Si₂₅", "note": "In 2 of 6 places it took a host atom's site. Its record has doubts on 2 of 6 places.", "r²SCAN": 1.36, "RPBE": 1.26}, {"member": "amorphous Ta₅₀N₃₂O₁₈", "note": "Its record has doubts on 1 of 6 places.", "PBEsol": -1.61, "RPBE": -0.84}, {"member": "amorphous Ta₅₀Si₂₀N₃₀", "note": "In 1 of 6 places it took a host atom's site.", "r²SCAN": -0.91, "PBEsol": -1.05}, {"member": "amorphous Ta₇₅Si₂₅", "note": "In 4 of 6 places it took a host atom's site.", "PBEsol": 1.5}, {"member": "amorphous TiB₂"}, {"member": "amorphous TiN", "note": "Its record has doubts on 2 of 4 places.", "r²SCAN": -1.07, "PBEsol": -1.61, "RPBE": -0.9}, {"member": "amorphous TiSi", "note": "In 3 of 6 places it took a host atom's site.", "r²SCAN": -0.54, "PBEsol": -0.42}, {"member": "amorphous Ti₃₅Al₁₅N₅₀", "note": "In 1 of 6 places it took a host atom's site. Its record has doubts on 3 of 6 places.", "PBEsol": -1.72, "RPBE": -0.98}, {"member": "amorphous Ti₃₅Si₂₂N₄₃"}, {"member": "amorphous Ti₃₇Al₂₇C₃₆", "note": "In 3 of 6 places it took a host atom's site. Its record has doubts on 1 of 6 places.", "r²SCAN": -0.84, "PBEsol": -0.9, "RPBE": -0.72}, {"member": "amorphous Ti₃₈B₂₅N₃₇", "note": "In 1 of 6 places it took a host atom's site. Its record has doubts on 2 of 6 places.", "PBEsol": -1.96, "RPBE": -1.29}, {"member": "amorphous Ti₄₂C₁₇N₄₁", "note": "In 1 of 6 places it took a host atom's site. Its record has doubts on 1 of 6 places.", "PBEsol": -2.46, "RPBE": -1.51}, {"member": "amorphous Ti₄₂Si₈N₅₀", "note": "Its record has doubts on 2 of 6 places.", "r²SCAN": -1.61, "PBEsol": -2.07, "RPBE": -1.29}, {"member": "amorphous Ti₄₇N₃₃O₂₀", "PBEsol": -1.55, "RPBE": -0.51}, {"member": "amorphous Ti₆₀Ni₄₀"}, {"member": "amorphous VN"}, {"member": "amorphous WN", "r²SCAN": -2.5, "PBEsol": -2.81, "RPBE": -1.97}, {"member": "amorphous WSi₂", "note": "In 2 of 6 places it took a host atom's site. Its record has doubts on 1 of 6 places.", "r²SCAN": -1.42, "PBEsol": -1.47, "RPBE": -1.29}, {"member": "amorphous W₂C", "note": "In 4 of 6 places it took a host atom's site. Its record has doubts on 3 of 6 places.", "r²SCAN": -0.26, "RPBE": -0.19}, {"member": "amorphous W₂N", "note": "Its record has doubts on 2 of 6 places.", "r²SCAN": -1.58, "PBEsol": -1.57, "RPBE": -1.16}, {"member": "amorphous W₃₆Si₁₄N₅₀", "note": "Its record has doubts on 2 of 6 places.", "r²SCAN": -2.63, "PBEsol": -2.65, "RPBE": -1.99}, {"member": "amorphous W₃₉Si₂₃N₃₈", "note": "Its record has doubts on 2 of 6 places.", "PBEsol": -2.24, "RPBE": -1.7}, {"member": "amorphous W₄N", "note": "In 2 of 6 places it took a host atom's site. Its record has doubts on 1 of 6 places.", "r²SCAN": 0.17, "PBEsol": 0.02, "RPBE": 0.19}, {"member": "amorphous W₅₀Si₂₀N₃₀", "note": "In 1 of 6 places it took a host atom's site. Its record has doubts on 2 of 6 places.", "r²SCAN": -1.84, "PBEsol": -1.96, "RPBE": -1.59}, {"member": "amorphous W₆₄B₂₀N₁₆", "note": "Its record has doubts on 2 of 6 places.", "RPBE": -0.27}, {"member": "amorphous ZrB₂", "note": "In 2 of 6 places it took a host atom's site. Its record has doubts on 1 of 6 places.", "r²SCAN": -0.05, "PBEsol": -0.14, "RPBE": -0.01}, {"member": "amorphous Zr₄₁Si₁₁N₄₈", "note": "Its record has doubts on 1 of 6 places.", "r²SCAN": -0.68, "PBEsol": -1.14, "RPBE": -0.55}]}, {"quantity": "the mean barrier of the lowest single hop that was found from where it came to rest, in eV", "methods_and_checks": [{"for": ["amorphous Al₆₀Ti₄₀", "amorphous Co₅₀Ta₅₀", "amorphous Co₅₀Ti₅₀", "amorphous Co₅₀Zr₅₀", "amorphous Co₅₅W₄₅", "amorphous Cu₅₀Ta₅₀", "amorphous Cu₅₀Zr₅₀", "amorphous Ir₄₅Ta₅₅", "amorphous Ni₅₀Ta₅₀", "amorphous Ni₅₀Zr₅₀", "amorphous Ni₅₅W₄₅", "amorphous Ni₆₀Nb₄₀", "amorphous Ru₅₀Ta₅₀", "amorphous Ru₅₀Ti₅₀", "amorphous Ru₅₀Zr₅₀", "amorphous Ru₇₀Ta₃₀", "amorphous Ti₆₀Ni₄₀"], "about": "Plane-wave PAW DFT, on paths that a learned potential proposed, in cells of 100 to 120 atoms that learned potentials quenched. The other methods are single points on them, and PBEsol's and RPBE's are scaled to their own volumes. This missed its check. In 16 scored cases in glasses of metals alone, the main method's mean barrier was on average 48% from the measured activation energy of diffusion (Hahn et al., 1987; Dörner and Mehrer, 1991; Sharma et al., 1994; Faupel et al., 2003; Rigoni et al., 2024), and too low in all, where our mark was 20%. So these single hops' barriers and rates shouldn't be taken for those of long-range diffusion. Changes between guests in one glass were off by a mean of 0.18 eV, or 65% of their measured size, and 8 of the 8 over 0.3 eV had the right sign. Ag's mean barrier in CuZr was 32% over a doubtful measurement that we had set aside beforehand. No solution energy was checked. Sites differ, so in nitrides and carbides a case's mean solution energy has a standard error of about 0.24 eV (34% of its typical size), and its mean barrier one of 0.23 eV (18%). In other hosts those are 0.16 eV (26%) and 0.18 eV (16%)."}, {"for": ["amorphous Co₂₀Fe₆₀B₂₀", "amorphous Co₆₉W₁₄P₁₇", "amorphous Ni₈₀P₂₀", "amorphous Pd₈₀Si₂₀", "amorphous Ru₇₂B₂₈", "amorphous Ru₈₀P₂₀"], "about": "Plane-wave PAW DFT, on paths that a learned potential proposed, in cells of 100 to 120 atoms that learned potentials quenched. The other methods are single points on them, and PBEsol's and RPBE's are scaled to their own volumes. This missed its check. In 16 scored cases in Pd–Cu–Si and Fe–Ni–B glasses, the main method's mean barrier was on average 58% from the measured activation energy of diffusion (as tabulated by Faupel et al., Rev. Mod. Phys., 2003), and too low in all, where our mark was 25%. So these single hops' barriers and rates shouldn't be taken for those of long-range diffusion. Changes between guests in one glass were off by a mean of 0.84 eV, or 95% of their measured size, and 29 of the 45 over 0.3 eV had the right sign. No solution energy was checked. Sites differ, so in nitrides and carbides a case's mean solution energy has a standard error of about 0.24 eV (34% of its typical size), and its mean barrier one of 0.23 eV (18%). In other hosts those are 0.16 eV (26%) and 0.18 eV (16%)."}, {"for": ["amorphous Hf₄₁Si₁₁N₄₈", "amorphous MoN", "amorphous Mo₂C", "amorphous Mo₃₆Si₁₈N₄₆", "amorphous NbN", "amorphous Ru₃₇Ta₃₇N₂₆", "amorphous Ru₄₆W₂₈N₂₆", "amorphous TaB₂", "amorphous TaC", "amorphous TaN", "amorphous Ta₂N", "amorphous Ta₃₆Si₁₄N₅₀", "amorphous Ta₃₉Al₁₄N₄₇", "amorphous Ta₄N", "amorphous Ta₄N₅", "amorphous Ta₄₀W₃₅Si₂₅", "amorphous Ta₅₀N₃₂O₁₈", "amorphous Ta₅₀Si₂₀N₃₀", "amorphous Ta₇₅Si₂₅", "amorphous TiB₂", "amorphous TiN", "amorphous TiSi", "amorphous Ti₃₅Al₁₅N₅₀", "amorphous Ti₃₅Si₂₂N₄₃", "amorphous Ti₃₇Al₂₇C₃₆", "amorphous Ti₃₈B₂₅N₃₇", "amorphous Ti₄₂C₁₇N₄₁", "amorphous Ti₄₂Si₈N₅₀", "amorphous Ti₄₇N₃₃O₂₀", "amorphous VN", "amorphous WN", "amorphous WSi₂", "amorphous W₂C", "amorphous W₂N", "amorphous W₃₆Si₁₄N₅₀", "amorphous W₃₉Si₂₃N₃₈", "amorphous W₄N", "amorphous W₅₀Si₂₀N₃₀", "amorphous W₆₄B₂₀N₁₆", "amorphous ZrB₂", "amorphous Zr₄₁Si₁₁N₄₈"], "about": "Plane-wave PAW DFT, on paths that a learned potential proposed, in cells of 100 to 120 atoms that learned potentials quenched. The other methods are single points on them, and PBEsol's and RPBE's are scaled to their own volumes. This missed its check. It rests on three loose measurements of Cu's activation energy, with a mark of 25% on average. The last probably includes the energy of solution, and our mean top over the element is 58% under it. We found no value that we could use for amorphous Ta–N, Ta–Si–N, Ti–Si–N, W–N or a carbide. In 32 scored cases in metallic glasses the same barrier was on average 53% off, and too low in all. So these single hops' barriers and rates shouldn't be taken for those of long-range diffusion. No solution energy was checked. Sites differ, so in nitrides and carbides a case's mean solution energy has a standard error of about 0.24 eV (34% of its typical size), and its mean barrier one of 0.23 eV (18%). In other hosts those are 0.16 eV (26%) and 0.18 eV (16%)."}]}, {"quantity": "the mean energy at that hop's top, against the guest's element, in eV", "methods_and_checks": [{"for": ["amorphous Al₆₀Ti₄₀", "amorphous Co₅₀Ta₅₀", "amorphous Co₅₀Ti₅₀", "amorphous Co₅₀Zr₅₀", "amorphous Co₅₅W₄₅", "amorphous Cu₅₀Ta₅₀", "amorphous Cu₅₀Zr₅₀", "amorphous Ir₄₅Ta₅₅", "amorphous Ni₅₀Ta₅₀", "amorphous Ni₅₀Zr₅₀", "amorphous Ni₅₅W₄₅", "amorphous Ni₆₀Nb₄₀", "amorphous Ru₅₀Ta₅₀", "amorphous Ru₅₀Ti₅₀", "amorphous Ru₅₀Zr₅₀", "amorphous Ru₇₀Ta₃₀", "amorphous Ti₆₀Ni₄₀"], "about": "Plane-wave PAW DFT, on paths that a learned potential proposed, in cells of 100 to 120 atoms that learned potentials quenched. The other methods are single points on them, and PBEsol's and RPBE's are scaled to their own volumes. This missed its check. In 16 scored cases in glasses of metals alone, the main method's mean barrier was on average 48% from the measured activation energy of diffusion (Hahn et al., 1987; Dörner and Mehrer, 1991; Sharma et al., 1994; Faupel et al., 2003; Rigoni et al., 2024), and too low in all, where our mark was 20%. So these single hops' barriers and rates shouldn't be taken for those of long-range diffusion. Changes between guests in one glass were off by a mean of 0.18 eV, or 65% of their measured size, and 8 of the 8 over 0.3 eV had the right sign. Ag's mean barrier in CuZr was 32% over a doubtful measurement that we had set aside beforehand. No solution energy was checked. Sites differ, so in nitrides and carbides a case's mean solution energy has a standard error of about 0.24 eV (34% of its typical size), and its mean barrier one of 0.23 eV (18%). In other hosts those are 0.16 eV (26%) and 0.18 eV (16%)."}, {"for": ["amorphous Co₂₀Fe₆₀B₂₀", "amorphous Co₆₉W₁₄P₁₇", "amorphous Ni₈₀P₂₀", "amorphous Pd₈₀Si₂₀", "amorphous Ru₇₂B₂₈", "amorphous Ru₈₀P₂₀"], "about": "Plane-wave PAW DFT, on paths that a learned potential proposed, in cells of 100 to 120 atoms that learned potentials quenched. The other methods are single points on them, and PBEsol's and RPBE's are scaled to their own volumes. This missed its check. In 16 scored cases in Pd–Cu–Si and Fe–Ni–B glasses, the main method's mean barrier was on average 58% from the measured activation energy of diffusion (as tabulated by Faupel et al., Rev. Mod. Phys., 2003), and too low in all, where our mark was 25%. So these single hops' barriers and rates shouldn't be taken for those of long-range diffusion. Changes between guests in one glass were off by a mean of 0.84 eV, or 95% of their measured size, and 29 of the 45 over 0.3 eV had the right sign. No solution energy was checked. Sites differ, so in nitrides and carbides a case's mean solution energy has a standard error of about 0.24 eV (34% of its typical size), and its mean barrier one of 0.23 eV (18%). In other hosts those are 0.16 eV (26%) and 0.18 eV (16%)."}, {"for": ["amorphous Hf₄₁Si₁₁N₄₈", "amorphous MoN", "amorphous Mo₂C", "amorphous Mo₃₆Si₁₈N₄₆", "amorphous NbN", "amorphous Ru₃₇Ta₃₇N₂₆", "amorphous Ru₄₆W₂₈N₂₆", "amorphous TaB₂", "amorphous TaC", "amorphous TaN", "amorphous Ta₂N", "amorphous Ta₃₆Si₁₄N₅₀", "amorphous Ta₃₉Al₁₄N₄₇", "amorphous Ta₄N", "amorphous Ta₄N₅", "amorphous Ta₄₀W₃₅Si₂₅", "amorphous Ta₅₀N₃₂O₁₈", "amorphous Ta₅₀Si₂₀N₃₀", "amorphous Ta₇₅Si₂₅", "amorphous TiB₂", "amorphous TiN", "amorphous TiSi", "amorphous Ti₃₅Al₁₅N₅₀", "amorphous Ti₃₅Si₂₂N₄₃", "amorphous Ti₃₇Al₂₇C₃₆", "amorphous Ti₃₈B₂₅N₃₇", "amorphous Ti₄₂C₁₇N₄₁", "amorphous Ti₄₂Si₈N₅₀", "amorphous Ti₄₇N₃₃O₂₀", "amorphous VN", "amorphous WN", "amorphous WSi₂", "amorphous W₂C", "amorphous W₂N", "amorphous W₃₆Si₁₄N₅₀", "amorphous W₃₉Si₂₃N₃₈", "amorphous W₄N", "amorphous W₅₀Si₂₀N₃₀", "amorphous W₆₄B₂₀N₁₆", "amorphous ZrB₂", "amorphous Zr₄₁Si₁₁N₄₈"], "about": "Plane-wave PAW DFT, on paths that a learned potential proposed, in cells of 100 to 120 atoms that learned potentials quenched. The other methods are single points on them, and PBEsol's and RPBE's are scaled to their own volumes. This missed its check. It rests on three loose measurements of Cu's activation energy, with a mark of 25% on average. The last probably includes the energy of solution, and our mean top over the element is 58% under it. We found no value that we could use for amorphous Ta–N, Ta–Si–N, Ti–Si–N, W–N or a carbide. In 32 scored cases in metallic glasses the same barrier was on average 53% off, and too low in all. So these single hops' barriers and rates shouldn't be taken for those of long-range diffusion. No solution energy was checked. Sites differ, so in nitrides and carbides a case's mean solution energy has a standard error of about 0.24 eV (34% of its typical size), and its mean barrier one of 0.23 eV (18%). In other hosts those are 0.16 eV (26%) and 0.18 eV (16%)."}]}]}